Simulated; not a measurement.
{"formula": "ZrOS", "space_group": "P2_13", "property": "elastic stiffness", "method": {"name": "r²SCAN, from the stresses under strains of about 1% with the atoms relaxed, at 0 K", "program": "dft", "known_error": "In our tests of r²SCAN on semiconductors and insulators without moments, the bulk modulus was typically 6% from the measured one (167 crystals), and the shear modulus 4%, mostly too high (57)."}, "notes": ["The constants are the independent ones, in Voigt's notation.", "The first three moduli are a polycrystal's, as Hill's means of Reuss's and Voigt's bounds, and they give the sound speeds and the Debye temperature. The hydrostatic bulk modulus is a single crystal's, in the limit of zero pressure. The minimum conductivity is Cahill's estimate of what vibrations alone would carry in the same solid fully disordered, at high temperature, and isn't the crystal's.", "An elastically stable crystal can still have unstable vibrations.", "The remaining notes are on the crystal's structure and ground state.", "The gap in r²SCAN is typically 20 to 30% too narrow, by our tests."], "structure": {"cell": {"a": 5.723}, "sites": [["Zr", "4a", 0.3212, 0.3212, 0.3212], ["O", "4a", 0.905, 0.905, 0.905], ["S", "4a", 0.5821, 0.5821, 0.5821]], "relaxed_in": "r²SCAN", "starting_structure": "a measured one from the Crystallography Open Database"}, "values": {"bulk_modulus_GPa": 143, "shear_modulus_GPa": 58.3, "young_modulus_GPa": 154, "poisson_ratio": 0.32, "elastically_stable": true, "elastic_constants_GPa": {"C11": 217, "C12": 106, "C44": 60.4}, "density_g_per_cm3": 4.94, "hydrostatic_bulk_modulus_GPa": 143, "bulk_modulus_bounds_GPa": [143, 143], "shear_modulus_bounds_GPa": [58.3, 58.4], "universal_anisotropy_index": 0.01, "bulk_over_shear_modulus": 2.45, "young_moduli_along_x_y_z_GPa": [147, 147, 147], "linear_compressibilities_along_x_y_z_per_TPa": [2.34, 2.34, 2.34], "longitudinal_sound_speed_km_per_s": 6.68, "transverse_sound_speed_km_per_s": 3.44, "mean_sound_speed_km_per_s": 3.85, "debye_temperature_K": 459, "minimum_lattice_thermal_conductivity_W_per_m_K": 1.2}, "measured": ["Measured: density 4.87 g/cm³ (cubic)."], "ground_state": {"method": "r²SCAN", "program": "dft", "energy_above_hull_meV_per_atom": 0, "magnetic_order": "none"}, "notes_on_the_results": {"notes": ["The remaining notes are on the crystal's structure and ground state.", "An estimate puts this formula's other structure higher. It rests on a stored DFT result in the DFT code's r²SCAN+rVV10, shifted by a fit to the scale of the DFT code's r²SCAN. Only the shift depends on a structure that a learned potential relaxed."]}, "run_times": {"this_property": ["r²SCAN relaxation in a fixed cell for the elastic constants, 2 runs (12 atoms, 5×5×5 k-mesh, 6 steps): 25 to 26 s each on 16 vCPUs (AMD EPYC).", "r²SCAN relaxation in a fixed cell for the elastic constants (12 atoms, 5×5×5 k-mesh, 1 step): 5 s on 4 vCPUs (AMD EPYC).", "Together these used 14 vCPU-minutes."]}}